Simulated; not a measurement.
{"formula": "Cs8ZrMo6O24", "space_group": "C2/m", "property": "refractive index and optical absorption", "method": {"name": "r²SCAN by independent particles, moved to HSE06's gap, without excitons, local fields, phonons or spin–orbit coupling", "program": "dft", "known_error": "In our tests on 54 crystals with direct gaps over 1.2 eV, it missed the refractive index measured below the gap by 3% on average, while Abbe numbers were about a quarter too high, and absorption near the edge was often only half the measured."}, "notes": ["The onsets share the error of HSE06's gap. In our tests on 35 oxides of early transition metals to which it gave over 4 eV, HSE06's gap was always wider than the measured one, mostly an edge of absorption, by 1.0 eV on average.", "Coordinates of k are in the reciprocal axes of the conventional cell.", "The remaining notes are on the crystal's structure and ground state.", "In a wide-gap oxide of Ti, V, Nb, Ta, Mo or W, the gap in r²SCAN is typically 0 to 15% below the measured edge of absorption, by our tests."], "structure": {"cell": {"a": 10.401, "b": 19.494, "c": 8.353, "beta": 108.85}, "sites": [["Cs", "4g", 0, 0.3358, 0], ["Cs", "4i", 0.2115, 0, 0.1477], ["Cs", "8j", 0.1916, 0.327, 0.6108], ["Zr", "2c", 0, 0, 0.5], ["Mo", "4i", 0.3802, 0, 0.7037], ["Mo", "8j", 0.1013, 0.154, 0.7821], ["O", "4i", 0.2112, 0, 0.5382], ["O", "4i", 0.353, 0, 0.8984], ["O", "8j", 0.0091, 0.2242, 0.2738], ["O", "8j", 0.0138, 0.0746, 0.6863], ["O", "8j", 0.0242, 0.4277, 0.312], ["O", "8j", 0.1693, 0.1459, 0.0026], ["O", "8j", 0.2342, 0.171, 0.704]], "relaxed_in": "r²SCAN", "starting_structure": "a measured one from the Crystallography Open Database"}, "values": {"refractive_index_at_long_wavelengths": 1.82, "electronic_permittivity": 3.32, "refractive_index_at_589_nm": 1.86, "refractive_index_at_589_nm_by_polarisation": {"at 52° from a": 1.85, "along b": 1.85, "at 34° from c": 1.87}, "birefringence_at_long_wavelengths": 0.025, "birefringence_at_589_nm": 0.026, "abbe_number": 34, "onset_of_direct_absorption_at_1_per_μm_eV": 5.47, "onset_above_band_gap_eV": 0.01, "onset_of_direct_absorption_at_10_per_μm_eV": 5.76, "direct_absorption_at_589_nm_per_μm": 0, "efficiency_of_an_ideal_solar_cell_0.5_μm_thick_by_direct_absorption_percent": 0.0}, "ground_state": {"method": "r²SCAN", "program": "dft", "energy_above_hull_meV_per_atom": 0, "magnetic_order": "none"}, "notes_on_the_results": {"notes": ["Every transition is moved up by 1.07 eV, which makes the least direct gap 5.47 eV, as in HSE06. That is also its band gap, to within 0.02 eV.", "The transition across r²SCAN's least direct gap, at the zone-boundary point k = (0.5, 0.5, 0), is weak: its Kane energy 2|p|²/m is 0.10 eV, as a mean over polarisations. The first transition at that point whose mean Kane energy is 1 eV or more lies 0.54 eV higher.", "Some polarisation reaches 1 per μm at 5.47 eV, and at 5.63 eV all of them do, a spread of 0.17 eV. The first polarisation lies at 20° from a and the last at 24° from c, 28° apart. In between, the strongest absorption falls back to 1.1 per μm, at 5.59 eV.", "Up to 12 eV, the mean ε₂, smoothed by 0.1 eV, has peaks of 6.1 at 6.5 eV, 3.9 at 9.1 eV and 3.7 at 11.0 eV."]}, "run_times": {"this_property": ["HSE06 single point with band energies (39 atoms, 6 k-points, bands at 5 k-points): 29 s on 32 vCPUs (AMD EPYC).", "r²SCAN single point with independent-particle optics (39 atoms, 24 k-points, 343 bands, k·p interpolation between the k-points): 71 s on 16 vCPUs (AMD EPYC).", "r²SCAN single point with independent-particle optics (39 atoms, 24 k-points, 1 k-point for the optics, 115 empty bands): 46 s on 16 vCPUs (AMD EPYC).", "Together these used 47 vCPU-minutes."]}}